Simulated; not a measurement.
{"formula": "Ba4Si23", "space_group": "Pm-3n", "property": "plasma frequency and Fermi velocity", "method": {"name": "r²SCAN", "program": "The DFT code and BoltzTraP2 26.3.1", "known_error": "In our tests on 28 metals, its plasma frequencies missed the measured ones by 13% in the median and were mostly too high, most of all in the magnets Fe and FeSn, at 1.7 and 2.6 times the measured."}, "notes": ["BoltzTraP2 interpolated the bands from 168 irreducible k-points. The sums over the Fermi surface are at 300 K, without spin–orbit coupling. The plasma frequency is Drude's, unscreened. All electrons are taken to have one mean free path λ, which isn't calculated. Correlations that make electrons heavier are left out.", "The remaining notes are on the crystal's structure and ground state.", "The measured crystal that matches it was made under high pressure, and may be only metastable at normal pressure."], "structure": {"cell": {"a": 10.354}, "sites": [["Ba", "2a", 0, 0, 0], ["Ba", "6c", 0.25, 0, 0.5], ["Si", "6d", 0.25, 0.5, 0], ["Si", "16i", 0.1854, 0.1854, 0.1854], ["Si", "24k", 0, 0.1211, 0.3065]], "relaxed_in": "r²SCAN", "starting_structure": "a measured one from the Crystallography Open Database"}, "values": {"plasma_frequency_eV": 1.71, "rms_fermi_velocity_1e5_m_per_s": 2.02, "resistivity_times_mean_free_path_1e-16_ohm_m2": 37.6}, "ground_state": {"method": "r²SCAN", "program": "dft", "energy_above_hull_meV_per_atom": 71, "magnetic_order": "none"}, "run_times": {"this_property": ["r²SCAN single point with band energies, 9 runs (54 atoms, 54 k-points): from 18 s (bands at 10 k-points) to 3.6 min (bands at 320 k-points) on 16 vCPUs (AMD EPYC), summing to 15 min.", "BoltzTraP2, band interpolation and Boltzmann transport, 5 runs (54 atoms, 17 bands): from 2 s (10 irreducible k-points) to 5 s (168 irreducible k-points) on 4 vCPUs (Intel Xeon), summing to 14 s.", "Together these used 4.0 vCPU-hours."]}}